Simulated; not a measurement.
{"formula": "SnBSe3", "space_group": "P1", "property": "effective masses", "method": {"name": "r²SCAN+rVV10 without spin–orbit coupling or phonons, as the bare bands' conductivity masses, averaged over each edge's carriers at 300 K", "program": "The DFT code and BoltzTraP2 26.3.1", "known_error": "In our tests against HSE06 with spin–orbit coupling, r²SCAN's mean masses were 8% off for the electrons of 12 semiconductors and 13% off for the holes of nine, which were mostly too light."}, "notes": ["A carrier's mass is the harmonic mean over directions.", "The distance to the next band is the least at one k-point, among the states within 0.1 eV of the edge.", "Spin–orbit coupling on its heavy atoms can change the masses markedly.", "Coordinates of k are in the reciprocal axes of the conventional cell."], "caution": "The crystal's structure or ground state is in some doubt; see the notes after the results.", "structure": {"cell": {"a": 6.45, "b": 6.725, "c": 6.816, "alpha": 97.11, "beta": 115.79, "gamma": 105.38}, "sites": [["Sn", "1a", 0, 0, 0], ["Sn", "1a", 0.4693, 0.5742, 0.3275], ["B", "1a", 0.3356, 0.3229, 0.8059], ["B", "1a", 0.8563, 0.3913, 0.7719], ["Se", "1a", 0.0042, 0.6631, 0.6865], ["Se", "1a", 0.4182, 0.654, 0.8976], ["Se", "1a", 0.4679, 0.2164, 0.0933], ["Se", "1a", 0.4722, 0.2446, 0.5972], ["Se", "1a", 0.9563, 0.1648, 0.6336], ["Se", "1a", 0.9803, 0.4548, 0.1128]], "relaxed_in": "r²SCAN+rVV10", "starting_structure": "a calculated one from the Alexandria database"}, "values": {"electron_mass_mₑ": 0.69, "electron_masses_by_direction_mₑ": {"at 6° from the normal to the bc plane": 0.28, "at 22° from c": 2.1, "at 15° from b": 3.7}, "electron_density_of_states_mass_mₑ": 1.7, "effective_density_of_conduction_states_at_300_K_per_cm3": 5.7e+19, "conduction_bottom_at": "near k = (0.47, 0.17, −0.1)", "distance_to_the_next_conduction_band_eV": 1.11, "hole_mass_mₑ": 0.61, "hole_masses_by_direction_mₑ": {"at 15° from the normal to the bc plane": 0.25, "at 2° from [01−1]": 1.8, "at 15° from [011]": 3.8}, "hole_density_of_states_mass_mₑ": 1.4, "effective_density_of_valence_states_at_300_K_per_cm3": 4.1e+19, "valence_top_at": "zone-boundary point k = (0, 0.5, 0)", "distance_to_the_next_valence_band_eV": 0.37}, "ground_state": {"method": "r²SCAN+rVV10", "program": "dft", "energy_above_hull_meV_per_atom": 121, "magnetic_order": "none"}, "notes_on_the_results": {"notes": ["The remaining notes are on the crystal's structure and ground state.", "At its size, the gap in r²SCAN+rVV10 is typically 20 to 40% too narrow, by our tests, and can be under half the real one."]}, "run_times": {"this_property": ["r²SCAN+rVV10 single point with band energies, 6 runs (10 atoms, 100 k-points): from 10 s (bands at 1 k-point) to 29 s (bands at 288 k-points) on 16 vCPUs (AMD EPYC), summing to 2.0 min.", "BoltzTraP2, band interpolation and Boltzmann transport (10 atoms, 3 bands, 630 irreducible k-points): 11 s on 4 vCPUs (AMD EPYC).", "Together these used 33 vCPU-minutes."]}}